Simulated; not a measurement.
{"series": "Responses to fields and strains: Fluorite oxides with 2 Y on cation sites, 2 Sc on cation sites and 2 anion vacancies, in a cell of 32 formula units, stress-free", "what_changes": "the host", "about": "These values are gathered from the members' own records, and the series may have further members that aren't given here. A pair of members is compared in the methods that have both. The methods disagree on it if two put it in opposite orders, each by more than any stated margin, and it's otherwise too close to tell if one is within that margin. Signs are counted likewise. A percentage is null where the mean size is within the margin. Agreement between methods doesn't show that they're right.", "quantities": [{"quantity": "the polar phase's mean static permittivity", "methods_and_checks": ["DFT, for one domain at 0 K, from structures that the learned potential PET-MAD proposed. Each functional has its own relaxations. Against measurements, the static permittivity of stress-free cells in r²SCAN+rVV10 had errors of −31 to +145% (8 values) in HfO2 and its alloys and −11 to +27% (6 values) in ZrO2 and its alloys."], "members": [{"member": "Hf0.5Zr0.5O2", "note": "In every method the polar cell lies 33 to 42% of the way from the pure phase to the tetragonal phase, so its piezoelectric constants can be far from an undistorted one's.", "r²SCAN+rVV10": 36.6, "r²SCAN": 36.6, "PBEsol": 39.4, "HSE06": 33.7}, {"member": "HfO2", "r²SCAN+rVV10": 21.0, "r²SCAN": 21.6, "PBEsol": 22.4, "LDA": 21.3, "HSE06": 20.9}, {"member": "ZrO2", "note": "Its own record lists a doubt. Of two searches for the stress-free polar phase, before any neutral vacancy was added, the less distorted cell was kept, which lay 16% of the way to another phase or variant. The other, at 41%, was 4 meV per formula unit lower in r²SCAN+rVV10.", "r²SCAN+rVV10": 26.6, "r²SCAN": 27.0, "PBEsol": 27.8, "LDA": 30.2, "HSE06": 25.8}], "agreement": {"margin": 0.3, "all methods": {"on_each_member's_sign": {"agree": 3, "disagree": 0}, "on_each_pair's_order": {"agree": 3, "disagree": 0}}, "r²SCAN against r²SCAN+rVV10": {"on_each_member's_sign": {"agree": 3, "disagree": 0}, "on_each_pair's_order": {"agree": 3, "disagree": 0}, "mean_difference": 0.333, "mean_absolute_difference_as_percent_of_the_mean_size": 1.2, "mean_absolute_difference_in_changes_between_members_as_percent_of_their_mean_size": 3.8}, "PBEsol against r²SCAN+rVV10": {"on_each_member's_sign": {"agree": 3, "disagree": 0}, "on_each_pair's_order": {"agree": 3, "disagree": 0}, "mean_difference": 1.8, "mean_absolute_difference_as_percent_of_the_mean_size": 6.4, "mean_absolute_difference_in_changes_between_members_as_percent_of_their_mean_size": 10.3}, "HSE06 against r²SCAN+rVV10": {"on_each_member's_sign": {"agree": 3, "disagree": 0}, "on_each_pair's_order": {"agree": 3, "disagree": 0}, "mean_difference": -1.27, "mean_absolute_difference_as_percent_of_the_mean_size": 4.5, "mean_absolute_difference_in_changes_between_members_as_percent_of_their_mean_size": 17.9}, "LDA against r²SCAN+rVV10": {"on_each_member's_sign": {"agree": 2, "disagree": 0}, "on_each_pair's_order": {"agree": 1, "disagree": 0}, "mean_difference": 1.95, "mean_absolute_difference_as_percent_of_the_mean_size": 8.2, "mean_absolute_difference_in_changes_between_members_as_percent_of_their_mean_size": 58.9}}}, {"quantity": "the polar phase's e33, in C/m²", "methods_and_checks": ["DFT, for one domain at 0 K, from structures that the learned potential PET-MAD proposed. Each functional has its own relaxations. Signs are for an axis along the polarisation, as counted from the fluorite structure. This quantity wasn't checked against measurements in HfO2 or ZrO2."], "members": [{"member": "Hf0.5Zr0.5O2", "note": "In every method the polar cell lies 33 to 42% of the way from the pure phase to the tetragonal phase, so its piezoelectric constants can be far from an undistorted one's.", "r²SCAN": 2.11, "PBEsol": 1.09, "HSE06": 1.82}, {"member": "HfO2", "PBEsol": -1.0, "LDA": -1.13, "HSE06": -0.93}, {"member": "ZrO2", "note": "Its own record lists a doubt. Of two searches for the stress-free polar phase, before any neutral vacancy was added, the less distorted cell was kept, which lay 16% of the way to another phase or variant. The other, at 41%, was 4 meV per formula unit lower in r²SCAN+rVV10.", "r²SCAN": -0.87, "PBEsol": -0.97, "HSE06": -0.77}]}, {"quantity": "the polar phase's d33 with its plane clamped, in pm/V", "methods_and_checks": ["DFT, for one domain at 0 K, from structures that the learned potential PET-MAD proposed. Each functional has its own relaxations. Signs are for an axis along the polarisation, as counted from the fluorite structure. This quantity wasn't checked against measurements in HfO2 or ZrO2."], "members": [{"member": "Hf0.5Zr0.5O2", "note": "In every method the polar cell lies 33 to 42% of the way from the pure phase to the tetragonal phase, so its piezoelectric constants can be far from an undistorted one's.", "r²SCAN": 6.43, "PBEsol": 2.25, "HSE06": 5.04}, {"member": "HfO2", "r²SCAN": -2.43, "PBEsol": -2.66, "LDA": -2.86, "HSE06": -2.33}, {"member": "ZrO2", "note": "Its own record lists a doubt. Of two searches for the stress-free polar phase, before any neutral vacancy was added, the less distorted cell was kept, which lay 16% of the way to another phase or variant. The other, at 41%, was 4 meV per formula unit lower in r²SCAN+rVV10.", "r²SCAN": -2.3, "PBEsol": -2.64, "LDA": -2.39, "HSE06": -1.96}]}, {"quantity": "the tetragonal phase's mean static permittivity", "methods_and_checks": ["DFT, for one domain at 0 K, from structures that the learned potential PET-MAD proposed. Each functional has its own relaxations. Against measurements, the static permittivity of stress-free cells in r²SCAN+rVV10 had errors of −31 to +145% (8 values) in HfO2 and its alloys and −11 to +27% (6 values) in ZrO2 and its alloys."], "members": [{"member": "Hf0.5Zr0.5O2", "note": "In r²SCAN+rVV10, r²SCAN, PBEsol and HSE06 the tetragonal cell has distorted with the cell's own period, and only 71 to 76% of the Hf and Zr that could have eight bonds keep them. That can halve its permittivity.", "r²SCAN+rVV10": 33.4, "r²SCAN": 35.5, "PBEsol": 35.4, "LDA": 31.9, "HSE06": 33.5}, {"member": "HfO2", "note": "In every method the tetragonal cell has distorted with the cell's own period, and only 43% of the Hf and Zr that could have eight bonds keep them. That can halve its permittivity.", "r²SCAN+rVV10": 25.9, "r²SCAN": 26.7, "PBEsol": 27.5, "LDA": 25.6, "HSE06": 25.5}, {"member": "ZrO2", "note": "In HSE06 the tetragonal cell has distorted with the cell's own period, and only 57% of the Hf and Zr that could have eight bonds keep them. That can halve its permittivity. The other methods are in a less distorted form.", "r²SCAN+rVV10": 33.9, "r²SCAN": 41.0, "PBEsol": 36.6, "LDA": 33.3, "HSE06": 30.2}], "agreement": {"margin": 0.3, "all methods": {"on_each_member's_sign": {"agree": 3, "disagree": 0}, "on_each_pair's_order": {"agree": 2, "disagree": 1}}, "r²SCAN against r²SCAN+rVV10": {"on_each_member's_sign": {"agree": 3, "disagree": 0}, "on_each_pair's_order": {"agree": 3, "disagree": 0}, "mean_difference": 3.33, "mean_absolute_difference_as_percent_of_the_mean_size": 10.7, "mean_absolute_difference_in_changes_between_members_as_percent_of_their_mean_size": 78.8}, "PBEsol against r²SCAN+rVV10": {"on_each_member's_sign": {"agree": 3, "disagree": 0}, "on_each_pair's_order": {"agree": 3, "disagree": 0}, "mean_difference": 2.1, "mean_absolute_difference_as_percent_of_the_mean_size": 6.8, "mean_absolute_difference_in_changes_between_members_as_percent_of_their_mean_size": 13.8}, "LDA against r²SCAN+rVV10": {"on_each_member's_sign": {"agree": 3, "disagree": 0}, "on_each_pair's_order": {"agree": 3, "disagree": 0}, "mean_difference": -0.8, "mean_absolute_difference_as_percent_of_the_mean_size": 2.6, "mean_absolute_difference_in_changes_between_members_as_percent_of_their_mean_size": 15.0}, "HSE06 against r²SCAN+rVV10": {"on_each_member's_sign": {"agree": 3, "disagree": 0}, "on_each_pair's_order": {"agree": 2, "disagree": 1}, "mean_difference": -1.33, "mean_absolute_difference_as_percent_of_the_mean_size": 4.5, "mean_absolute_difference_in_changes_between_members_as_percent_of_their_mean_size": 47.5}}}, {"quantity": "the monoclinic phase's mean static permittivity", "methods_and_checks": ["DFT, for one domain at 0 K, from structures that the learned potential PET-MAD proposed. Each functional has its own relaxations. Against measurements, the static permittivity of stress-free cells in r²SCAN+rVV10 had errors of −31 to +145% (8 values) in HfO2 and its alloys and −11 to +27% (6 values) in ZrO2 and its alloys."], "members": [{"member": "Hf0.5Zr0.5O2", "r²SCAN+rVV10": 17.8, "r²SCAN": 18.3, "PBEsol": 18.8, "LDA": 17.7, "HSE06": 17.6}, {"member": "HfO2", "r²SCAN+rVV10": 16.9, "r²SCAN": 17.3, "PBEsol": 17.8, "LDA": 17.0, "HSE06": 16.6}, {"member": "ZrO2", "r²SCAN+rVV10": 19.1, "r²SCAN": 19.5, "PBEsol": 19.9, "LDA": 18.7, "HSE06": 18.7}], "agreement": {"margin": 0.2, "all methods": {"on_each_member's_sign": {"agree": 3, "disagree": 0}, "on_each_pair's_order": {"agree": 3, "disagree": 0}}, "r²SCAN against r²SCAN+rVV10": {"on_each_member's_sign": {"agree": 3, "disagree": 0}, "on_each_pair's_order": {"agree": 3, "disagree": 0}, "mean_difference": 0.433, "mean_absolute_difference_as_percent_of_the_mean_size": 2.4, "mean_absolute_difference_in_changes_between_members_as_percent_of_their_mean_size": 4.5}, "PBEsol against r²SCAN+rVV10": {"on_each_member's_sign": {"agree": 3, "disagree": 0}, "on_each_pair's_order": {"agree": 3, "disagree": 0}, "mean_difference": 0.9, "mean_absolute_difference_as_percent_of_the_mean_size": 5.0, "mean_absolute_difference_in_changes_between_members_as_percent_of_their_mean_size": 9.1}, "LDA against r²SCAN+rVV10": {"on_each_member's_sign": {"agree": 3, "disagree": 0}, "on_each_pair's_order": {"agree": 3, "disagree": 0}, "mean_difference": -0.133, "mean_absolute_difference_as_percent_of_the_mean_size": 1.1, "mean_absolute_difference_in_changes_between_members_as_percent_of_their_mean_size": 22.7}, "HSE06 against r²SCAN+rVV10": {"on_each_member's_sign": {"agree": 3, "disagree": 0}, "on_each_pair's_order": {"agree": 3, "disagree": 0}, "mean_difference": -0.3, "mean_absolute_difference_as_percent_of_the_mean_size": 1.7, "mean_absolute_difference_in_changes_between_members_as_percent_of_their_mean_size": 9.1}}}]}